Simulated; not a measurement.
{"series": "Adatoms on one layer of pseudomorphic Mo on Ta(110)", "what_changes": "the adatom", "about": "These values are gathered from the members' own records, and the series may have further members that aren't given here. A pair of members is compared in the methods that have both. The methods disagree on it if two put it in opposite orders, each by more than any stated margin, and it's otherwise too close to tell if one is within that margin. Signs are counted likewise. A percentage is null where the mean size is within the margin. Agreement between methods doesn't show that they're right.", "quantities": [{"quantity": "barrier for hopping, in the easiest direction, in eV", "methods_and_checks": ["Plane-wave PAW in the DFT code. Sites and paths were searched on a learned potential that was corrected to each member's first method, and were converged in every semilocal one, while any hybrid's values are single points. A barrier for hopping is the highest saddle on the lowest route that was found from the adatom's lowest site to a copy of it, less that site's energy. On flat faces, mostly of metals, r²SCAN+rVV10's barriers have a median error of 26% against 87 measurements, which misses our mark of 20%. No strained, capped, alloyed or partly covered metal was among them."], "members": [{"member": "Co", "r²SCAN+rVV10": 0.418, "PBEsol": 0.496, "RPBE": 0.438}, {"member": "Cu", "r²SCAN+rVV10": 0.29, "PBEsol": 0.308, "RPBE": 0.244}, {"member": "Mo", "r²SCAN+rVV10": 0.672, "PBEsol": 0.69, "RPBE": 0.63}, {"member": "Ru", "r²SCAN+rVV10": 0.779, "PBEsol": 0.793, "RPBE": 0.678}, {"member": "W", "r²SCAN+rVV10": 0.766, "PBEsol": 0.783, "RPBE": 0.717}], "agreement": {"margin": 0.02, "all methods": {"on_each_member's_sign": {"agree": 5, "disagree": 0}, "on_each_pair's_order": {"agree": 9, "disagree": 0, "too_close_to_tell": 1}}, "PBEsol against r²SCAN+rVV10": {"on_each_member's_sign": {"agree": 5, "disagree": 0}, "on_each_pair's_order": {"agree": 9, "disagree": 0, "too_close_to_tell": 1}, "mean_difference": 0.029, "mean_absolute_difference_as_percent_of_the_mean_size": 5.0, "mean_absolute_difference_in_changes_between_members_as_percent_of_their_mean_size": 9.7}, "RPBE against r²SCAN+rVV10": {"on_each_member's_sign": {"agree": 5, "disagree": 0}, "on_each_pair's_order": {"agree": 9, "disagree": 0, "too_close_to_tell": 1}, "mean_difference": -0.0436, "mean_absolute_difference_as_percent_of_the_mean_size": 8.8, "mean_absolute_difference_in_changes_between_members_as_percent_of_their_mean_size": 18.8}}}, {"quantity": "barrier for exchange with a surface atom, in eV", "methods_and_checks": ["Plane-wave PAW in the DFT code. Sites and paths were searched on a learned potential that was corrected to each member's first method, and were converged in every semilocal one, while any hybrid's values are single points. In an exchange the adatom takes a surface atom's place, and that atom becomes the adatom. On flat faces, mostly of metals, r²SCAN+rVV10's barriers have a median error of 26% against 87 measurements, which misses our mark of 20%. No strained, capped, alloyed or partly covered metal was among them."], "members": [{"member": "Co", "r²SCAN+rVV10": 0.896, "PBEsol": 0.655, "RPBE": 0.774}, {"member": "Mo", "r²SCAN+rVV10": 1.33, "PBEsol": 1.271, "RPBE": 1.287}, {"member": "Ru", "r²SCAN+rVV10": 1.134, "PBEsol": 1.094, "RPBE": 1.1}, {"member": "W", "r²SCAN+rVV10": 1.081, "PBEsol": 1.055, "RPBE": 1.06}], "agreement": {"margin": 0.02, "all methods": {"on_each_member's_sign": {"agree": 4, "disagree": 0}, "on_each_pair's_order": {"agree": 6, "disagree": 0}}, "PBEsol against r²SCAN+rVV10": {"on_each_member's_sign": {"agree": 4, "disagree": 0}, "on_each_pair's_order": {"agree": 6, "disagree": 0}, "mean_difference": -0.0915, "mean_absolute_difference_as_percent_of_the_mean_size": 8.2, "mean_absolute_difference_in_changes_between_members_as_percent_of_their_mean_size": 49.0}, "RPBE against r²SCAN+rVV10": {"on_each_member's_sign": {"agree": 4, "disagree": 0}, "on_each_pair's_order": {"agree": 6, "disagree": 0}, "mean_difference": -0.055, "mean_absolute_difference_as_percent_of_the_mean_size": 5.0, "mean_absolute_difference_in_changes_between_members_as_percent_of_their_mean_size": 23.0}}}, {"quantity": "adsorption energy, in eV", "methods_and_checks": ["Plane-wave PAW in the DFT code. Sites and paths were searched on a learned potential that was corrected to each member's first method, and were converged in every semilocal one, while any hybrid's values are single points. An adsorption energy is from the clean slab and the free atom, and is negative where the atom binds. Against 26 measured adsorption energies of metal atoms, nearly all on metals, r²SCAN+rVV10's median error is 26% (0.53 eV; always guessing the measured median gives 15%), and it binds too strongly in 21. That misses our mark of 10%."], "members": [{"member": "Co", "r²SCAN+rVV10": -4.037, "PBEsol": -4.95, "RPBE": -3.728}, {"member": "Cu", "r²SCAN+rVV10": -3.607, "PBEsol": -3.596, "RPBE": -2.801}, {"member": "Mo", "r²SCAN+rVV10": -4.714, "PBEsol": -5.791, "RPBE": -4.579}, {"member": "Ru", "r²SCAN+rVV10": -6.106, "PBEsol": -7.061, "RPBE": -5.604}, {"member": "W", "r²SCAN+rVV10": -6.315, "PBEsol": -7.172, "RPBE": -5.922}], "agreement": {"margin": 0.02, "all methods": {"on_each_member's_sign": {"agree": 5, "disagree": 0}, "on_each_pair's_order": {"agree": 10, "disagree": 0}}, "PBEsol against r²SCAN+rVV10": {"on_each_member's_sign": {"agree": 5, "disagree": 0}, "on_each_pair's_order": {"agree": 10, "disagree": 0}, "mean_difference": -0.758, "mean_absolute_difference_as_percent_of_the_mean_size": 15.4, "mean_absolute_difference_in_changes_between_members_as_percent_of_their_mean_size": 30.4}, "RPBE against r²SCAN+rVV10": {"on_each_member's_sign": {"agree": 5, "disagree": 0}, "on_each_pair's_order": {"agree": 10, "disagree": 0}, "mean_difference": 0.429, "mean_absolute_difference_as_percent_of_the_mean_size": 8.7, "mean_absolute_difference_in_changes_between_members_as_percent_of_their_mean_size": 20.5}}}]}